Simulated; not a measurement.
{"formula": "ZrBe13", "space_group": "Fm-3c", "property": "electric field gradients and quadrupole couplings", "method": {"name": "r²SCAN", "program": "dft", "known_error": "In our tests on 74 crystals, 83 quadrupole couplings of various elements lay typically 10% from the measured ones, and within 25% four times in five, though small ones can be far off."}, "notes": ["The gradients are for atoms at rest. Vzz is the tensor's principal value of largest size. A coupling is the size of eQVzz/h, for the isotope's tabulated quadrupole moment Q (Stone, IAEA, INDC(NDS)-0833, 2021). A site's number counts its element's sites in the structure's order."], "caution": "Some of these results are doubtful; see the notes after them.", "values": {"sites": {"Zr": {"Vzz_1e21_V_per_m2": 0.0}, "Be1": {"Vzz_1e21_V_per_m2": 0.0}, "Be2": {"Vzz_1e21_V_per_m2": 0.1, "asymmetry": 0.82, "Vzz_axis": "towards a neighbouring Be", "isotope": "9Be", "quadrupole_coupling_size_MHz": 0.133, "highest_NQR_line_MHz": 0.074}}}, "structure": {"cell": {"a": 9.993}, "sites": [["Zr", "8a", 0.25, 0.25, 0.25], ["Be", "8b", 0, 0, 0], ["Be", "96i", 0, 0.1155, 0.1774]], "relaxed_in": "r²SCAN", "starting_structure": "a calculated one from the Materials Project"}, "ground_state": {"method": "r²SCAN", "program": "dft", "energy_above_hull_meV_per_atom": 0, "magnetic_order": "none"}, "notes_on_the_results": {"notes": ["At Be2, a coarser mesh of k-points changes the gradient by 7%.", "Where the asymmetry is near 1, Vzz's sign and axis say little."]}, "run_times": {"this_property": ["r²SCAN single point with electric field gradients (28 atoms, 432 k-points): 3 s on 16 vCPUs (AMD EPYC).", "r²SCAN single point with electric field gradients (28 atoms, 6×6×6 k-mesh): 6 s on 4 vCPUs (AMD EPYC).", "Together these used 72 vCPU-seconds."]}}